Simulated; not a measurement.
{"formula": "ScTaRuIr", "space_group": "F-43m", "property": "Mössbauer parameters", "of": {"nucleus": "99Ru"}, "method": {"name": "r²SCAN", "program": "dft", "known_error": "In our tests its isomer shifts missed 11 measured ones by 0.06 mm/s on average, of a range of 1.9."}, "notes": ["The parameters are for atoms at rest. Velocities are for the γ ray of 89.4 keV.", "The hyperfine field rests on the calculated magnetic order, leaves out its orbital and dipolar parts, which can be as large, and isn't given as a value. In our tests on two oxides, with parallel spins, it was 0.9 and 2.9 times the measured one.", "The isomer shift is against Ru metal, from the density at the nucleus by a straight line that is fitted to the measured shifts of 11 sites. Four of those are complex ions, which we calculated in salts of our own choice.", "The values leave out spin–orbit coupling.", "The remaining notes are on the crystal's structure and ground state.", "The magnetic orders were compared without spin–orbit coupling, which is strong on Ru, and can change which is lowest."], "caution": "The crystal's structure or ground state is in some doubt; see the notes after the results.", "structure": {"cell": {"a": 6.365}, "sites": [["Sc", "4a", 0, 0, 0], ["Ta", "4b", 0.5, 0.5, 0.5], ["Ru", "4c", 0.25, 0.25, 0.25], ["Ir", "4d", 0.75, 0.75, 0.75]], "relaxed_in": "r²SCAN", "starting_structure": "a calculated one from the Alexandria database"}, "values": {"sites": {"Ru": {"isomer_shift_mm_per_s": -0.15, "quadrupole_coupling_mm_per_s": 0, "contact_hyperfine_field_T": null}}}, "ground_state": {"method": "r²SCAN", "program": "dft", "energy_above_hull_meV_per_atom": 88, "magnetic_order": "ferromagnetic", "kind_of_order_is_decided_in_this_method": false}, "notes_on_the_results": {"notes": ["At Ru the calculation gives a contact hyperfine field of +3.9 T, counted as positive along the crystal's net spin moment.", "By Löwdin's projections, Ru's d orbitals hold 7.46 electrons. These counts move charge from anions to cations, so they compare only between sites with like neighbours, and to about 0.03 electron.", "The remaining notes are on the crystal's structure and ground state.", "The magnetic order is undecided, since the lowest states are too close to rank with confidence. DFT often gives a metal weak moments that the real one lacks, so this one's may not be real."]}, "run_times": {"this_property": ["r²SCAN single point with electric field gradients (4 atoms, 25×25×25 k-mesh, spin-polarised): 49 s on 16 vCPUs (AMD EPYC).", "r²SCAN single point with electric field gradients (4 atoms, 18×18×18 k-mesh, spin-polarised): 38 s on 4 vCPUs (AMD EPYC).", "r²SCAN single point (4 atoms, 3,456 k-points, spin-polarised): 29 s on 4 vCPUs (AMD EPYC).", "Together these used 18 vCPU-minutes."]}}